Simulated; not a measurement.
{"formula": "Y2O2(CO3)", "space_group": "C2/c", "property": "band gap", "method": {"name": "HSE06, without phonons or spin–orbit coupling, but for the values that name the coupling", "program": "dft"}, "notes": ["HSE06's band edges were sought on its k-mesh, at points where the ground state's bands lie at or near their edges, and where its own levels pointed to a narrower gap. So a place that symmetry doesn't fix is usually taken from those bands, and is only rough.", "Coordinates of k are in the reciprocal axes of the conventional cell."], "values": {"band_gap_eV": 6.16, "gap_type": "direct", "valence_top_at": "near k = (0.02, 0, 0.32)", "conduction_bottom_at": "near k = (0.02, 0, 0.32)", "least_direct_gap_eV": 6.16, "band_gap_with_spin_orbit_eV": 6.16}, "structure": {"cell": {"a": 11.554, "b": 6.675, "c": 15.57, "beta": 104.47}, "sites": [["Y", "8f", 0.0525, 0.0901, 0.4078], ["Y", "8f", 0.113, 0.4192, 0.5969], ["Y", "8f", 0.2147, 0.4215, 0.9087], ["C", "4e", 0, 0.7943, 0.25], ["C", "8f", 0.1882, 0.2279, 0.2498], ["O", "4e", 0, 0.9847, 0.25], ["O", "8f", 0.0241, 0.2988, 0.8245], ["O", "8f", 0.0685, 0.4138, 0.4509], ["O", "8f", 0.104, 0.078, 0.5617], ["O", "8f", 0.1131, 0.2797, 0.178], ["O", "8f", 0.1726, 0.2687, 0.3268], ["O", "8f", 0.218, 0.3674, 0.7544], ["O", "8f", 0.2281, 0.0864, 0.9377]], "relaxed_in": "r²SCAN", "starting_structure": "a guess, made by putting other elements into another crystal's structure, and relaxing or resizing it with learned potentials"}, "ground_state": {"method": "r²SCAN", "program": "dft", "energy_above_hull_meV_per_atom": 0, "band_gap_eV": 5.03, "magnetic_order": "none"}, "notes_on_the_results": {"notes": ["Spin–orbit coupling doesn't change the gap in r²SCAN on this structure, and so is taken not to change HSE06's."], "on_the_method": {"known_error": "In our tests on 19 crystals other than halides to which it gave over 6 eV, HSE06 missed the measured gap, mostly an edge of absorption, by 0.65 eV on average, and was usually too narrow."}}, "run_times": {"this_property": ["HSE06 single point with band energies (48 atoms, 9 k-points, bands at 6 k-points): 36 s on 16 vCPUs (AMD EPYC).", "r²SCAN+SOC single point with band energies (48 atoms, 24 k-points, with a search for the band edges over many further k-points): 45 s on 16 vCPUs (AMD EPYC).", "Together these used 22 vCPU-minutes.", "Of these, the runs added for a study of the band edges with spin–orbit coupling (methods run: r²SCAN+SOC) used 12 vCPU-minutes.", "A calculation may also rest on runs that weren't added for it."]}}